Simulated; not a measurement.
{"series": "Permittivity and gap: perovskite BaTiO₃ with n times 1 Zr for Ti, with its cations in a quasi-random order, stress-free", "what_changes": "the share", "about": "These values are gathered from the members' own records, and the series may have further members that aren't given here. A pair of members is compared in the methods that have both. The methods disagree on it if two put it in opposite orders, each by more than any stated margin, and it's otherwise too close to tell if one is within that margin. Signs are counted likewise. A percentage is null where the mean size is within the margin. Agreement between methods doesn't show that they're right.", "quantities": [{"quantity": "1000 over the mean static permittivity", "methods_and_checks": [{"for": ["n = 0"], "about": "DFT in VASP at 0 K, in small ordered cells, from structures that the learned potential PET-MAD proposed. Each functional has its own relaxations. A ferroelectric cell's permittivity is that of one frozen domain. So a dopant or strain that makes it more polar can lower it here, and yet raise it at room temperature, by bringing the Curie point nearer. No such permittivity has a check against measurements. Of the checks against measurements that bear on such cells, r²SCAN+rVV10 passed 2 and missed 2, as the members' records say."}, {"for": ["n = 1 in 8 formula units, Ba₈Ti₇ZrO₂₄", "n = 2 in 8 formula units, Ba₈Ti₆Zr₂O₂₄", "n = 3 in 8 formula units, Ba₈Ti₅Zr₃O₂₄", "n = 4 in 8 formula units, Ba₈Ti₄Zr₄O₂₄"], "about": "DFT in VASP at 0 K, in small ordered cells, from structures that the learned potential PET-MAD proposed. Each functional has its own relaxations. A ferroelectric cell's permittivity is that of one frozen domain. So a dopant or strain that makes it more polar can lower it here, and yet raise it at room temperature, by bringing the Curie point nearer. No such permittivity has a check against measurements. Of the checks against measurements that bear on such cells, r²SCAN+rVV10 passed 2 and missed 3, as the members' records say. It missed the check of changes with doping and alloying. A doped cell is one arrangement in one shape of cell, either of which can decide the sign of a change."}, {"for": ["n = 5 in 8 formula units, Ba₈Ti₃Zr₅O₂₄", "n = 6 in 8 formula units, Ba₈Ti₂Zr₆O₂₄", "n = 7 in 8 formula units, Ba₈TiZr₇O₂₄"], "about": "DFT in VASP at 0 K, in small ordered cells, from structures that the learned potential PET-MAD proposed. Each functional has its own relaxations. A ferroelectric cell's permittivity is that of one frozen domain. So a dopant or strain that makes it more polar can lower it here, and yet raise it at room temperature, by bringing the Curie point nearer. No such permittivity has a check against measurements. Of the checks against measurements that bear on such cells, r²SCAN+rVV10 passed 2 and missed 1, as the members' records say. It missed the check of changes with doping and alloying. A doped cell is one arrangement in one shape of cell, either of which can decide the sign of a change."}], "members": [{"member": "n = 0", "note": "By formal charges, its ions' shifts give a polarisation in µC/cm² of 23.4 in r²SCAN+rVV10, 22.7 in PBEsol and 17.7 in the LDA. Its own record lists a doubt.", "r²SCAN+rVV10": 20.5, "PBEsol": 17.9, "LDA": 11.2}, {"member": "n = 1 in 8 formula units, Ba₈Ti₇ZrO₂₄", "note": "By formal charges, its ions' shifts give a polarisation in µC/cm² of 21.4 in r²SCAN+rVV10, 21.5 in PBEsol and 18.3 in the LDA. Its own record lists a doubt.", "r²SCAN+rVV10": 24.6, "PBEsol": 22.3, "LDA": 17.9}, {"member": "n = 2 in 8 formula units, Ba₈Ti₆Zr₂O₂₄", "note": "As the cell repeats, its added Zr atoms form endless rows of sites under 4 Å apart. By formal charges, its ions' shifts give a polarisation in µC/cm² of 21.4 in r²SCAN+rVV10, 22.1 in PBEsol and 19.8 in the LDA. Its own record lists a doubt.", "r²SCAN+rVV10": 25.2, "PBEsol": 22.6, "LDA": 19.8}, {"member": "n = 3 in 8 formula units, Ba₈Ti₅Zr₃O₂₄", "note": "As the cell repeats, its added Zr atoms form endless sheets of sites under 4 Å apart. By formal charges, its ions' shifts give a polarisation in µC/cm² of 17.4 in r²SCAN+rVV10, 18.5 in PBEsol and 16.7 in the LDA. Its own record lists a doubt.", "r²SCAN+rVV10": 20.9, "PBEsol": 18.4, "LDA": 18.1}, {"member": "n = 4 in 8 formula units, Ba₈Ti₄Zr₄O₂₄", "note": "As the cell repeats, its added Zr atoms form an endless network of sites under 4 Å apart. By formal charges, its ions' shifts give a polarisation in µC/cm² of 11.7 in r²SCAN+rVV10, 13.1 in PBEsol and 11.9 in the LDA. Its own record lists a doubt.", "r²SCAN+rVV10": 14.4, "PBEsol": 11.8, "LDA": 12.5}, {"member": "n = 5 in 8 formula units, Ba₈Ti₃Zr₅O₂₄", "note": "As the cell repeats, its remaining Ti atoms form endless sheets of sites under 4 Å apart. By formal charges, its ions' shifts give a polarisation in µC/cm² of 10.7 in r²SCAN+rVV10, 11.1 in PBEsol and 9.7 in the LDA. Its own record lists a doubt.", "r²SCAN+rVV10": 13.8, "PBEsol": 11.7, "LDA": 14.9}, {"member": "n = 6 in 8 formula units, Ba₈Ti₂Zr₆O₂₄", "note": "As the cell repeats, its remaining Ti atoms form endless rows of sites under 4 Å apart. By formal charges, its ions' shifts give a polarisation in µC/cm² of 8 in r²SCAN+rVV10, 8.3 in PBEsol and 7.6 in the LDA. Its own record lists a doubt.", "r²SCAN+rVV10": 11.7, "PBEsol": 9.5, "LDA": 13.3}, {"member": "n = 7 in 8 formula units, Ba₈TiZr₇O₂₄", "note": "By formal charges, its ions' shifts give a polarisation in µC/cm² of 3.2 in r²SCAN+rVV10, 3.5 in PBEsol and 0 in the LDA. Its own record lists a doubt.", "r²SCAN+rVV10": 7.5, "PBEsol": 6.9, "LDA": 4.2}], "agreement": {"margin": 0.4, "all methods": {"on_each_member's_sign": {"agree": 8, "disagree": 0}, "on_each_pair's_order": {"agree": 20, "disagree": 5, "too_close_to_tell": 3}}, "PBEsol against r²SCAN+rVV10": {"on_each_member's_sign": {"agree": 8, "disagree": 0}, "on_each_pair's_order": {"agree": 25, "disagree": 0, "too_close_to_tell": 3}, "mean_difference": -2.19, "mean_absolute_difference_as_percent_of_the_mean_size": 12.6, "mean_absolute_difference_in_changes_between_members_as_percent_of_their_mean_size": 8.3}, "LDA against r²SCAN+rVV10": {"on_each_member's_sign": {"agree": 8, "disagree": 0}, "on_each_pair's_order": {"agree": 21, "disagree": 5, "too_close_to_tell": 2}, "mean_difference": -3.34, "mean_absolute_difference_as_percent_of_the_mean_size": 23.2, "mean_absolute_difference_in_changes_between_members_as_percent_of_their_mean_size": 58.5}}}, {"quantity": "the permittivity between fields of ±1 MV/cm along the most polarisable axis", "methods_and_checks": [{"for": ["n = 0"], "about": "DFT in VASP at 0 K, in small ordered cells, from structures that the learned potential PET-MAD proposed. Each functional has its own relaxations. Of the checks against measurements that bear on such cells, r²SCAN+rVV10 passed none and missed 1, as the members' records say."}, {"for": ["n = 1 in 8 formula units, Ba₈Ti₇ZrO₂₄", "n = 2 in 8 formula units, Ba₈Ti₆Zr₂O₂₄", "n = 3 in 8 formula units, Ba₈Ti₅Zr₃O₂₄", "n = 4 in 8 formula units, Ba₈Ti₄Zr₄O₂₄"], "about": "DFT in VASP at 0 K, in small ordered cells, from structures that the learned potential PET-MAD proposed. Each functional has its own relaxations. Of the checks against measurements that bear on such cells, r²SCAN+rVV10 passed none and missed 1, as the members' records say. A doped cell is one arrangement in one shape of cell, either of which can decide the sign of a change."}, {"for": ["n = 5 in 8 formula units, Ba₈Ti₃Zr₅O₂₄", "n = 6 in 8 formula units, Ba₈Ti₂Zr₆O₂₄", "n = 7 in 8 formula units, Ba₈TiZr₇O₂₄"], "about": "DFT in VASP at 0 K, in small ordered cells, from structures that the learned potential PET-MAD proposed. Each functional has its own relaxations. For such cells it has no check against measurements. A doped cell is one arrangement in one shape of cell, either of which can decide the sign of a change."}], "members": [{"member": "n = 0", "note": "The field switches it in the LDA. Its own record lists a doubt.", "r²SCAN+rVV10": 53.4, "PBEsol": 66.4, "LDA": 259.0}, {"member": "n = 1 in 8 formula units, Ba₈Ti₇ZrO₂₄", "note": "The field switches it in the LDA. Its own record lists a doubt.", "r²SCAN+rVV10": 41.8, "PBEsol": 46.8, "LDA": 238.0}, {"member": "n = 2 in 8 formula units, Ba₈Ti₆Zr₂O₂₄", "note": "As the cell repeats, its added Zr atoms form endless rows of sites under 4 Å apart. The field switches it in the LDA. Its own record lists a doubt.", "r²SCAN+rVV10": 47.9, "PBEsol": 54.4, "LDA": 176.0}, {"member": "n = 3 in 8 formula units, Ba₈Ti₅Zr₃O₂₄", "note": "As the cell repeats, its added Zr atoms form endless sheets of sites under 4 Å apart. Its own record lists a doubt.", "r²SCAN+rVV10": 50.6, "PBEsol": 59.2, "LDA": 61.9}, {"member": "n = 4 in 8 formula units, Ba₈Ti₄Zr₄O₂₄", "note": "As the cell repeats, its added Zr atoms form an endless network of sites under 4 Å apart. Its own record lists a doubt.", "r²SCAN+rVV10": 67.0, "PBEsol": 83.5, "LDA": 76.9}, {"member": "n = 5 in 8 formula units, Ba₈Ti₃Zr₅O₂₄", "note": "As the cell repeats, its remaining Ti atoms form endless sheets of sites under 4 Å apart. Its own record lists a doubt.", "r²SCAN+rVV10": 81.0, "PBEsol": 96.5, "LDA": 77.1}, {"member": "n = 6 in 8 formula units, Ba₈Ti₂Zr₆O₂₄", "note": "As the cell repeats, its remaining Ti atoms form endless rows of sites under 4 Å apart. Its own record lists a doubt.", "r²SCAN+rVV10": 88.7, "PBEsol": 104.0, "LDA": 82.1}, {"member": "n = 7 in 8 formula units, Ba₈TiZr₇O₂₄", "note": "The field switches it in r²SCAN+rVV10 and PBEsol. Its own record lists a doubt.", "r²SCAN+rVV10": 99.4, "PBEsol": 112.0, "LDA": 93.8}], "agreement": {"margin": 2.8, "all methods": {"on_each_member's_sign": {"agree": 8, "disagree": 0}, "on_each_pair's_order": {"agree": 11, "disagree": 15, "too_close_to_tell": 2}}, "PBEsol against r²SCAN+rVV10": {"on_each_member's_sign": {"agree": 8, "disagree": 0}, "on_each_pair's_order": {"agree": 26, "disagree": 0, "too_close_to_tell": 2}, "mean_difference": 11.6, "mean_absolute_difference_as_percent_of_the_mean_size": 17.6, "mean_absolute_difference_in_changes_between_members_as_percent_of_their_mean_size": 20.5}, "LDA against r²SCAN+rVV10": {"on_each_member's_sign": {"agree": 8, "disagree": 0}, "on_each_pair's_order": {"agree": 11, "disagree": 14, "too_close_to_tell": 3}, "mean_difference": 66.9, "mean_absolute_difference_as_percent_of_the_mean_size": 107.1, "mean_absolute_difference_in_changes_between_members_as_percent_of_their_mean_size": 406.2}}}, {"quantity": "the gap, in eV", "methods_and_checks": [{"for": ["n = 0"], "about": "DFT in VASP at 0 K, in small ordered cells, from structures that the learned potential PET-MAD proposed. Each functional has its own relaxations, but for the hybrids and any G₀W₀, which are on the r²SCAN+rVV10 structures. Of the checks against measurements that bear on such cells, HSE06 passed 1 and missed none, as the members' records say."}, {"for": ["n = 1 in 8 formula units, Ba₈Ti₇ZrO₂₄", "n = 2 in 8 formula units, Ba₈Ti₆Zr₂O₂₄", "n = 3 in 8 formula units, Ba₈Ti₅Zr₃O₂₄", "n = 4 in 8 formula units, Ba₈Ti₄Zr₄O₂₄", "n = 5 in 8 formula units, Ba₈Ti₃Zr₅O₂₄", "n = 6 in 8 formula units, Ba₈Ti₂Zr₆O₂₄", "n = 7 in 8 formula units, Ba₈TiZr₇O₂₄"], "about": "DFT in VASP at 0 K, in small ordered cells, from structures that the learned potential PET-MAD proposed. Each functional has its own relaxations, but for the hybrids and any G₀W₀, which are on the r²SCAN+rVV10 structures. Of the checks against measurements that bear on such cells, HSE06 passed 1 and missed none, as the members' records say. A doped cell is one arrangement in one shape of cell, either of which can decide the sign of a change."}], "members": [{"member": "n = 0", "note": "Its own record lists a doubt.", "r²SCAN+rVV10": 2.75, "PBEsol": 2.32, "LDA": 2.13, "HSE06": 3.87, "dielectric-dependent hybrid": 3.88, "G₀W₀": 4.3}, {"member": "n = 1 in 8 formula units, Ba₈Ti₇ZrO₂₄", "note": "Its own record lists a doubt.", "r²SCAN+rVV10": 2.88, "PBEsol": 2.46, "LDA": 2.31, "HSE06": 4.0, "dielectric-dependent hybrid": 4.07}, {"member": "n = 2 in 8 formula units, Ba₈Ti₆Zr₂O₂₄", "note": "As the cell repeats, its added Zr atoms form endless rows of sites under 4 Å apart. Its own record lists a doubt.", "r²SCAN+rVV10": 2.86, "PBEsol": 2.43, "LDA": 2.34, "HSE06": 3.97, "dielectric-dependent hybrid": 4.1}, {"member": "n = 3 in 8 formula units, Ba₈Ti₅Zr₃O₂₄", "note": "As the cell repeats, its added Zr atoms form endless sheets of sites under 4 Å apart. Its own record lists a doubt.", "r²SCAN+rVV10": 3.01, "PBEsol": 2.58, "LDA": 2.51, "HSE06": 4.13, "dielectric-dependent hybrid": 4.28}, {"member": "n = 4 in 8 formula units, Ba₈Ti₄Zr₄O₂₄", "note": "As the cell repeats, its added Zr atoms form an endless network of sites under 4 Å apart. Its own record lists a doubt.", "r²SCAN+rVV10": 3.03, "PBEsol": 2.61, "LDA": 2.56, "HSE06": 4.16, "dielectric-dependent hybrid": 4.34}, {"member": "n = 5 in 8 formula units, Ba₈Ti₃Zr₅O₂₄", "note": "As the cell repeats, its remaining Ti atoms form endless sheets of sites under 4 Å apart. Its own record lists a doubt.", "r²SCAN+rVV10": 3.1, "PBEsol": 2.7, "LDA": 2.64, "HSE06": 4.24, "dielectric-dependent hybrid": 4.45}, {"member": "n = 6 in 8 formula units, Ba₈Ti₂Zr₆O₂₄", "note": "As the cell repeats, its remaining Ti atoms form endless rows of sites under 4 Å apart. Its own record lists a doubt.", "r²SCAN+rVV10": 3.17, "PBEsol": 2.74, "LDA": 2.77, "HSE06": 4.27, "dielectric-dependent hybrid": 4.51}, {"member": "n = 7 in 8 formula units, Ba₈TiZr₇O₂₄", "note": "Its own record lists a doubt.", "r²SCAN+rVV10": 3.22, "PBEsol": 2.82, "LDA": 2.8, "HSE06": 4.32, "dielectric-dependent hybrid": 4.57}], "agreement": {"margin": 0.02, "all methods": {"on_each_member's_sign": {"agree": 8, "disagree": 0}, "on_each_pair's_order": {"agree": 26, "disagree": 1, "too_close_to_tell": 1}}, "PBEsol against r²SCAN+rVV10": {"on_each_member's_sign": {"agree": 8, "disagree": 0}, "on_each_pair's_order": {"agree": 26, "disagree": 0, "too_close_to_tell": 2}, "mean_difference": -0.42, "mean_absolute_difference_as_percent_of_the_mean_size": 14.0, "mean_absolute_difference_in_changes_between_members_as_percent_of_their_mean_size": 7.2}, "LDA against r²SCAN+rVV10": {"on_each_member's_sign": {"agree": 8, "disagree": 0}, "on_each_pair's_order": {"agree": 26, "disagree": 0, "too_close_to_tell": 2}, "mean_difference": -0.495, "mean_absolute_difference_as_percent_of_the_mean_size": 16.5, "mean_absolute_difference_in_changes_between_members_as_percent_of_their_mean_size": 45.3}, "HSE06 against r²SCAN+rVV10": {"on_each_member's_sign": {"agree": 8, "disagree": 0}, "on_each_pair's_order": {"agree": 26, "disagree": 0, "too_close_to_tell": 2}, "mean_difference": 1.12, "mean_absolute_difference_as_percent_of_the_mean_size": 37.2, "mean_absolute_difference_in_changes_between_members_as_percent_of_their_mean_size": 8.3}, "dielectric-dependent hybrid against r²SCAN+rVV10": {"on_each_member's_sign": {"agree": 8, "disagree": 0}, "on_each_pair's_order": {"agree": 26, "disagree": 0, "too_close_to_tell": 2}, "mean_difference": 1.27, "mean_absolute_difference_as_percent_of_the_mean_size": 42.4, "mean_absolute_difference_in_changes_between_members_as_percent_of_their_mean_size": 48.6}}}]}